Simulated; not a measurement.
{"formula": "GaAl3N4", "space_group": "P-43m", "property": "vacancy", "of": {"defect": "Ga vacancy", "charge": 0}, "method": {"name": "r²SCAN supercell, relaxed in a fixed cell", "program": "dft", "known_error": "In 25 pure metals the vacancy's energy was 0.3 eV from the measured one on average and up to 1.1 eV off, and five vacancies other than O's in compounds with a gap were 0.2 to 1.1 eV too low; no alloy or metallic compound was checked, and of magnetic compounds only two oxides, whose O vacancies were 0.3 and 0.9 eV too high."}, "notes": ["It is in a supercell of 96 atoms that repeats every 10.8 Å.", "In the compound the chemical potential of Ga is at most its element's, and wherever it is lower, the vacancy costs less by as much.", "Only the neutral defect was calculated, though in a crystal with a gap a charged one may cost less.", "The remaining notes are on the crystal's structure and ground state.", "The gap in r²SCAN is typically 20 to 30% too narrow, by our tests."], "caution": "Some of these results are doubtful; see the notes after them.", "structure": {"cell": {"a": 4.401}, "sites": [["Ga", "1a", 0, 0, 0], ["Al", "3c", 0, 0.5, 0.5], ["N", "4e", 0.2555, 0.2555, 0.2555]], "relaxed_in": "r²SCAN", "starting_structure": "a calculated one from the Open Quantum Materials Database"}, "values": {"formation_energy_with_its_atom_put_in_its_element_eV": 7.41, "the_same_with_no_atom_moved_eV": 7.94, "element_as": "α-Ga (space group Cmce)", "change_of_net_moment_muB": 3.0}, "ground_state": {"method": "r²SCAN", "program": "dft", "energy_above_hull_meV_per_atom": 20, "magnetic_order": "none"}, "notes_on_the_results": {"notes": ["Relaxing moves the nearest atoms: 4 N by 0.16 Å outwards.", "The crystal's gap in r²SCAN is 4.00 eV, and the vacancy leaves 1.0 electrons in it, about 0.5 eV above the valence band, and 3.0 empty states in it, about 1.7 eV above the valence band.", "Many real oxides, nitrides and halides trap a hole on one or two anions beside a cation's vacancy, and a functional without exact exchange tends to spread it. So such a vacancy's empty levels may lie much deeper in the gap, and nothing here shows that it is a shallow acceptor.", "A learned potential (PET-OMat) gave DFT its first guess, and found no other low minimum by pushing the atoms around this vacancy. Two further starting structures for DFT had a new bond between two of the vacancy's anions, or one anion moved into the empty site. Those gave no clearly lower form. Also relaxed: the same site from a starting structure with an anion in the empty site, 3.24 eV higher (its largest move is N's 2.11 Å, its shortest new contact is N–N at 1.47 Å and its highest filled level lies about 1.3 eV above the valence band).", "The remaining notes are on the crystal's structure and ground state.", "Another structure of this formula, one from Alexandria in space group Pmn2_1, lies 18 meV per atom below the crystal."]}, "run_times": {"this_property": ["The learned potential PET-OMat, relaxations of a supercell with a vacancy (95 atoms, 1 defect position): 54 s on 16 vCPUs (AMD EPYC).", "r²SCAN relaxation in a fixed cell, 7 runs (6 k-points): from 19 s (96 atoms, 4 steps) to 57 s (95 atoms, spin-polarised, 8 steps) on 16 vCPUs (AMD EPYC), summing to 4.4 min.", "r²SCAN single point, 10 runs (95 atoms, spin-polarised): from 21 s (6 k-points) to 62 s (3×3×3 k-mesh) on 16 vCPUs (AMD EPYC), summing to 4.9 min.", "r²SCAN single point, 2 runs (8 atoms): 6 s (72 k-points) and 12 s (324 k-points) on 4 vCPUs (AMD EPYC).", "Together these used 2.7 vCPU-hours.", "Its runs, timed or not, include those on the perfect crystal, but not any shared ones behind its element's energy."]}}